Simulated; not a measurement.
{"formula": "Na3GeTe3", "space_group": "P2_1/c", "property": "Bader charges", "method": {"name": "r²SCAN+rVV10, with Bader's analysis of the density", "program": "our DFT code", "known_error": "In our tests on over 100 crystals, our DFT code's and VASP's mean charges of an element differed by 0.01 e in the median, and by about 0.3 e at most, in perchlorates, where our DFT code's match a calculation with all the electrons."}, "notes": ["A Bader charge is not an oxidation state: in a salt it's usually smaller, and in an alloy it also counts how the atoms share the space.", "Our own script averages the atoms' charges, and gives any maximum of the density on a bond between two like atoms of a non-metal or metalloid to those atoms.", "The values leave out spin–orbit coupling.", "The remaining notes are on the crystal's structure and ground state.", "The gap in r²SCAN+rVV10 is typically 20 to 30% too narrow, by our tests."], "caution": "The crystal's structure or ground state is in some doubt; see the notes after the results.", "values": {"mean_charges_e": {"Na": 0.85, "Ge": 0.36, "Te": -0.97}, "mean_basin_volumes_Å3": {"Na": 10.9, "Ge": 19.7, "Te": 55.1}}, "structure": {"cell": {"a": 8.829, "b": 12.828, "c": 8.876, "beta": 119.94}, "sites": [["Na", "4e", 0.0066, 0.1539, 0.0236], ["Na", "4e", 0.232, 0.0606, 0.528], ["Na", "4e", 0.4677, 0.7284, 0.2198], ["Ge", "4e", 0.3471, 0.0096, 0.9647], ["Te", "4e", 0.1586, 0.6244, 0.2282], ["Te", "4e", 0.2501, 0.1987, 0.8641], ["Te", "4e", 0.3413, 0.529, 0.7464]], "relaxed_in": "r²SCAN+rVV10", "starting_structure": "a calculated one from the Materials Project"}, "ground_state": {"method": "r²SCAN+rVV10", "program": "our DFT code", "energy_above_hull_meV_per_atom": 11, "magnetic_order": "none"}, "notes_on_the_results": {"notes": ["The remaining notes are on the crystal's structure and ground state.", "Learned potentials relaxed some other structures of this formula and put them higher, and DFT didn't calculate them, so one may still be lower."]}, "run_times": {"this_property": ["Our DFT code, r²SCAN+rVV10 single point with Bader charges (28 atoms, 48 k-points): 36 s on 16 vCPUs (AMD EPYC)."]}}